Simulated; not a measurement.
{"formula": "AlN", "space_group": "P4_2/mnm", "property": "point defect", "of": {"defect": "Cr on Al's site"}, "method": {"name": "r²SCAN supercell at one k-point, searched from several starting structures in PBEsol, relaxed in VASP, given its energies by single points in our DFT code, corrected for its size, and set against HSE06's band edges", "program": "VASP 6.6.1 for the supercells' structures, with our DFT code for their energies, our DFT code for the band edges and the permittivity, and pydefect 0.10.1 for the correction", "known_error": "Twenty-nine levels of Ti to Cu, nearly all in tetrahedral semiconductors, were 0.2 eV from measured ones on average, but both in gaps of over 3.5 eV were 0.8 too high; formation energies were 0.5 eV off for Schottky and Frenkel pairs, nearly all in halides, and a like calculation of neutral oxygen vacancies was 0.8 eV off. All those tests but the oxygen vacancies' had VASP's energies for the supercells, and not our DFT code's. The cells weren't relaxed again in our DFT code, which would usually change the energies only slightly. A capture's relaxation and emission peak are more sensitive to that."}, "notes": ["Charges from +3 to −3 were calculated, in a supercell of 64 atoms whose images lie 9.7 Å apart. There, at one mean-value k-point, away from Γ, VASP relaxed 40 defect structures with PBEsol, and then, with r²SCAN, the best at each charge that the defect held. A relaxation stops, often at its first step in the second functional, once it is predicted to gain under 4 meV more in the first or 8 meV in the second, and that gain is counted. One that runs out of steps may have up to 50 meV left. The size correction (after Kumagai and Oba) uses a static permittivity of 6.9 to 8.3 by axis.", "Where Cr has a partly filled d or f shell, its levels are less sure, since r²SCAN misplaces such a shell.", "The remaining notes are on the crystal's structure and ground state.", "The gap in r²SCAN is typically 20 to 30% too narrow, by our tests."], "caution": "Some of these results are doubtful; see the notes after them.", "structure": {"cell": {"a": 5.286, "c": 3.1}, "sites": [["Al", "4f", 0.1768, 0.1768, 0], ["N", "4g", 0.1848, 0.8152, 0]], "relaxed_in": "r²SCAN", "starting_structure": "a calculated one from the Open Quantum Materials Database"}, "values": {"host_band_gap_eV": 5.2, "stable_charges": [2, 1, 0, -1], "transition_levels": [{"charges": "+2/+1", "above_valence_band_eV": 0.54, "below_conduction_band_eV": 4.67}, {"charges": "+1/0", "above_valence_band_eV": 2.89, "below_conduction_band_eV": 2.31}, {"charges": "0/-1", "above_valence_band_eV": 3.99, "below_conduction_band_eV": 1.22}], "formation_energy_with_fermi_level_at_valence_band_top_eV": {"+3": -1.5, "+2": -1.6, "+1": -1.06, "0": 1.83, "-1": 5.82, "-2": 11.05}, "formation_energy_with_fermi_level_in_mid_gap_eV": 1.54, "growth_for_these_energies": {"favours_the_defect": "most", "chemical_potentials_from_elements_at_0_K_eV": {"Cr": -0.69, "Al": -2.17}, "in_equilibrium_with": ["solid CrN from the Materials Project"]}, "unpaired_electrons": {"+2": 1, "+1": 2, "0": 3, "-1": 4}, "capture_of_a_carrier": {"charge_before": 0, "captures": "hole", "zero_phonon_line_eV": 2.89, "relaxation_energy_eV": 0.81, "mean_phonon_energy_meV": 81, "huang_rhys_factor": 10.0, "classical_barrier_to_nonradiative_capture_eV": 1.33, "emission_peak_if_radiative_eV": 2.08, "emission_width_at_300_K_eV": 0.63}}, "ground_state": {"method": "r²SCAN", "program": "our DFT code", "energy_above_hull_meV_per_atom": 33, "magnetic_order": "none"}, "notes_on_the_results": {"notes": ["Aligned by the mean electrostatic potential, HSE06's valence-band top lies 0.66 eV below r²SCAN's, and its conduction-band bottom 0.04 eV above r²SCAN's, whose gap is 4.51 eV with the supercell's settings. Unless it is said below, a deep level stays put while those edges move, so its depth changes by that edge's shift.", "The formation energies and levels are from single points in our DFT code with r²SCAN, at the same k-point, on the structures that VASP relaxed: the perfect cell's and the defect's at charges of +3, +2, +1, 0, −1, −2 and −3. The elements' energies are our DFT code's too, as the chemical potentials are. The structures, the spins, the orbitals that decide which states count and the relaxation that follows a capture are VASP's. So are r²SCAN's own gap and band edges above.", "At a charge of +2, with one unpaired electron and 86% of the atoms' spin on one Cr, it has 4 N at 1.77 to 1.85 Å, where Al had 4 N at 1.86 to 1.91 Å. At a charge of +1, with two unpaired electrons and 93% of the atoms' spin on one Cr, it has 4 N at 1.85 to 1.90 Å, where Al had 4 N at 1.86 to 1.91 Å. At a charge of 0, with three unpaired electrons and 96% of the atoms' spin on one Cr, it has 4 N at 1.95 to 1.98 Å, where Al had 4 N at 1.86 to 1.91 Å. At a charge of −1, with four unpaired electrons and 97% of the atoms' spin on one Cr, it has 4 N at 2.06 Å, where Al had 4 N at 1.86 to 1.91 Å.", "At a charge of 0 the defect can capture a hole from the valence-band top, which frees 2.89 eV. The atoms then move, by 1.1 amu^½ Å in mass-weighted distance, and give 0.81 eV to phonons, so the emission peaks at 2.08 eV. Of that relaxation, 0.24 eV is the correction for the cell's size, mostly for the ions' polarisation beyond it. The motion and its forces are only those within the cell. By the forces that set off that motion, the phonons' mean energy is 81 meV, and so the Huang–Rhys factor is 10. That makes the band 0.60 eV wide at half its height in the cold, and 0.63 eV at 300 K. The two states' parabolas cross 1.3 eV up, which is the classical barrier to capture without light. Any error in HSE06's gap passes into these energies. Stiff modes rule the phonons' mean energy, so the Huang–Rhys factor is a lower bound. This isn't the light of a transition within Cr's own d or f shells, which wasn't calculated. In our tests in GaN, this method's emission peaks were 0.15 to 0.9 eV too low.", "With the Fermi level at the valence-band top, the formation energy is 17.43 eV at a charge of −3. By these runs that charge is never stable, and in a larger cell the defect may not keep it.", "N₂ is taken as no richer than at 1000 K and 1 bar, and all else is at 0 K. With the Fermi level less than 1.06 eV above the valence-band top its energy is below zero, so it would form until it had pushed the Fermi level back.", "At a charge of +3, where it isn't stable, the last carriers may be the band's own, which only so small a cell holds near the defect. The size correction reaches 2.7 eV, so the energy at a charge of +3 is less sure. The level (+2/+1) lies inside r²SCAN's own valence band, and would leave the gap if it moved with that edge to HSE06's. Only the nearest neighbours are listed, so longer bonds may be left out. HSE06 often makes so wide a gap too narrow, by a few tenths of an eV or, in the widest, by over 2 eV, so levels may lie further from one edge or both than is given, and one just inside the true gap may be missed. The edges' error also passes into the formation energies of charged states, and of those with a shallow or localised carrier.", "The remaining notes are on the crystal's structure and ground state.", "The crystal lies 33 meV per atom above another structure of this formula, a measured one (COD 9008860) in space group P6_3mc."]}, "run_times": {"this_property": ["Our DFT code, r²SCAN single point (8 atoms, 90 k-points): 4 s on 4 vCPUs (AMD EPYC).", "Our DFT code, HSE06 single point with band energies (8 atoms, 54 k-points, bands at 1 k-point): 7 s on 16 vCPUs (AMD EPYC).", "Our DFT code, r²SCAN single point with band energies (8 atoms, 250 k-points, bands at 4 k-points): 5 s on 4 vCPUs (AMD EPYC).", "Our DFT code, r²SCAN DFPT Γ-point phonons, permittivity and Born charges with their ground state (8 atoms, 90 k-points, further k-points of its own for the field's response): 16 s on 4 vCPUs (AMD EPYC).", "pydefect, finite-size charge corrections, 43 runs: 2 to 4 s each on 4 vCPUs (AMD EPYC), summing to 2.0 min.", "Our DFT code, r²SCAN single point, 8 runs (64 atoms, 1 k-point): from 6 s to 37 s (spin-polarised, charged cell) on 4 vCPUs (Intel Xeon), summing to 3.0 min.", "Its runs, timed or not, include those on the perfect crystal, and any on an element, but not those behind its hull of competing phases."]}}